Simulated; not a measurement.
{"material": "amorphous SiO₂/largely crystalline HfO₂ with an oxide layer of 50% Ba and 50% Dy", "family": "dipole layers between amorphous silica and largely crystalline hafnia", "design": {"dopant": "Dy", "codopant": "Ba", "share": 50}, "added_cations_1e14_per_cm2": {"Ba": 3.63, "Dy": 3.63}, "method": "Learned potentials made this structure. NEP89 quenched the two films, and PET-MAD relaxed them, and then, with every mass set to 25 u, melted the middle of the stack at 5000 K, held it at 3200 K for 4.5 ps, cooled it to 1400 K in 9 ps and then to 100 K, and relaxed it. r²SCAN in our DFT code at 500 eV (PAW, Γ point, dipole correction) then relaxed it for up to 12 steps, towards 0.12 eV/Å. Atoms tagged 0 stayed where the potentials put them, and those tagged 2 moved as one body. The undoped stacks' and crystalline oxides' values were calculated beforehand in our DFT code, with the same PAW files. A threshold shift is the vacuum step of a blank, which is the same stack with a layer of HfO₂, less this stack's. The learned potential is poor for open 4f shells, so it melted Y in place of Dy, and only the DFT relaxation tells the two apart. There Dy is trivalent, with its 4f electrons held in the core, so their levels are left out of the gap.", "check_against_measurements": "This method missed its check: for six elements, differences between mean shifts were 0.32 V off, where 0.25 was allowed and predicting no change gives 0.44. That supports a large change's direction, and not its size. The other quantities are unchecked. No measured shift was compared for Ba. Measured with Dy alone, in other stacks: about −0.25 V from a 1 nm cap, of which an unknown share reached the interface (Van Elshocht et al., Journal of Vacuum Science and Technology B 27, 209, 2009).", "limits": "There is no silicon channel, gate metal or fixed charge, and the layer was put at the interface by hand. The potentials have no explicit long-range electrostatics. PET-MAD's energies favour large dipoles more than r²SCAN's do, so it probably exaggerates differences between layers. The slab's free faces can set its gap. The melt's height is fixed by an assumed volume for each oxide, which the added thickness mostly repeats.", "note": "This is one small glass. Its step scatters from glass to glass by 0.6 to 1.2 V, depending on the layer, so only the mean of many is a prediction. A state's shares are as our DFT code divides it among the atoms, and another division would give other shares.", "caution": "Some of these results are doubtful; see the notes after them.", "zero_of_the_shifts": "The blank only adds HfO₂ to HfO₂, which should shift nothing, yet its vacuum step lies 0.26 ± 0.05 V from that of the stack with no layer, for an unknown cause. So the zero of these shifts is unsure by about that much, and those from the blank were mostly more negative than the measured ones.", "threshold_shift_of_all_cells_V": {"mean": -0.98, "standard_error": 0.08, "cells": 128, "mean_from_the_stack_with_no_layer": -0.715}, "r2SCAN": {"vacuum_step_hafnia_less_silica_eV": 0.727, "slab_gap_eV": 3.244, "highest_filled_state_shares": {"O": 0.91, "Si": 0.0, "Hf": 0.02, "Ba": 0.05, "Dy": 0.02}, "lowest_empty_state_shares": {"O": 0.7, "Si": 0.24, "Hf": 0.0, "Ba": 0.06, "Dy": 0.0}, "threshold_shift_V": -2.404, "largest_force_left_eV_per_angstrom": 0.046, "dopants": {"Ba": {"effective_coordination_number": 4.42, "oxygen_bond_angstrom": 2.594, "share_of_its_oxygens_on_Si": 0.14, "share_of_its_oxygens_on_Hf": 0.64}, "Dy": {"effective_coordination_number": 5.6, "oxygen_bond_angstrom": 2.277, "share_of_its_oxygens_on_Si": 0.05, "share_of_its_oxygens_on_Hf": 0.79}}, "Si_O_Si_bridges": 47, "oxygens_on_one_Si": 2, "O_O_bonds": 0}, "structure_from_the_learned_potentials": {"cell_angstrom": [10.5, 10.5, 30.0], "elements": "O O O O Si O O Si Si Si O O Si O O O O Si Si O O O O O Si Si O Si O O O O O Si Si Si O Si Si Si Si O O O O O O Si O O O O O O O O O O Si Si Si O O Si O O Si O O O Si O O O Hf O O Hf O O O Hf O O Hf O Hf Hf O O O O Hf Hf Hf O O O Hf Hf O O O O O O O Hf Hf Hf Hf O O Hf Hf O O O O Hf O O Hf Hf O Hf O Hf O O O Hf O O O O O O Hf O O O O O Ba O O O Ba O O O Dy Ba Dy O Dy O O Ba O Dy", "tags": "010010111110011101101110100110101000000001110010011010100001000001101110212112121222212221121112211222222211111112221111121121121212121222221211111111111111111111", "positions_angstrom": [[6.782, 2.084, 7.705], [9.386, 8.43, 10.887], [2.41, 1.189, 8.502], [6.141, 0.869, 5.465], [1.161, 6.351, 12.256], [6.708, 7.78, 6.734], [5.285, 7.411, 12.491], [0.045, 2.098, 11.097], [10.188, 5.111, 9.973], [6.502, 8.39, 12.036], [2.63, 3.154, 12.466], [4.824, 8.987, 5.586], [7.979, 6.825, 7.152], [5.045, 2.088, 12.214], [4.547, 6.109, 10.256], [0.831, 5.996, 10.716], [10.348, 5.186, 8.387], [2.432, 0.421, 9.924], [8.41, 7.414, 10.065], [9.706, 1.882, 8.108], [1.417, 1.273, 10.836], [7.843, 8.249, 12.986], [8.78, 5.848, 10.424], [5.014, 4.557, 7.902], [5.238, 0.715, 11.316], [10.426, 5.354, 6.772], [1.465, 5.712, 6.32], [1.275, 3.479, 13.352], [2.072, 9.38, 9.582], [2.702, 5.34, 8.597], [10.332, 3.562, 10.429], [10.083, 3.88, 6.215], [0.122, 2.442, 12.708], [9.359, 0.531, 8.942], [7.016, 2.098, 6.092], [4.957, 0.007, 6.193], [5.346, 5.989, 5.644], [6.513, 0.741, 8.562], [1.21, 9.049, 8.225], [5.143, 7.518, 6.253], [9.977, 2.309, 6.561], [6.918, 7.875, 10.55], [9.805, 9.981, 13.204], [0.858, 5.032, 13.145], [9.336, 6.486, 6.276], [7.905, 10.429, 8.58], [3.781, 0.296, 10.8], [2.366, 6.455, 7.47], [0.948, 1.643, 6.226], [5.969, 9.966, 12.095], [6.135, 1.143, 10.063], [7.331, 5.355, 7.341], [9.15, 7.439, 15.87], [8.602, 1.874, 5.752], [4.028, 3.588, 10.215], [1.222, 7.476, 8.016], [6.362, 3.542, 5.692], [3.753, 7.246, 7.116], [2.174, 0.802, 6.906], [4.296, 6.284, 11.868], [5.979, 4.816, 6.622], [10.334, 9.829, 8.501], [5.356, 10.391, 7.791], [4.13, 4.898, 9.218], [1.809, 9.721, 6.878], [2.768, 6.695, 12.283], [4.091, 3.394, 11.841], [3.577, 0.885, 6.086], [9.414, 1.076, 10.498], [4.659, 4.791, 12.487], [9.475, 8.599, 12.532], [8.545, 7.534, 8.471], [7.702, 5.561, 22.708], [0.196, 1.547, 18.64], [2.45, 6.68, 23.005], [2.348, 8.494, 15.911], [0.741, 4.78, 20.289], [9.452, 1.429, 23.006], [9.414, 6.911, 20.88], [7.7, 8.088, 22.516], [7.692, 6.416, 18.962], [4.2, 4.097, 24.105], [4.192, 2.84, 22.522], [5.951, 8.053, 24.468], [2.45, 1.432, 23.006], [9.226, 10.354, 16.451], [5.952, 6.679, 23.0], [4.2, 9.346, 24.103], [2.453, 5.246, 24.535], [0.649, 9.365, 18.369], [7.625, 9.078, 18.352], [0.697, 8.087, 22.519], [7.638, 8.129, 20.271], [3.9, 7.751, 16.932], [4.376, 2.69, 20.388], [5.954, 5.245, 24.528], [0.699, 2.838, 22.524], [5.9, 9.352, 20.198], [5.919, 0.102, 18.429], [5.952, 1.43, 23.005], [9.451, 2.802, 24.476], [2.448, 8.054, 24.474], [5.951, 10.494, 24.531], [2.452, 10.496, 24.532], [4.2, 0.315, 22.713], [7.7, 2.837, 22.521], [3.961, 4.555, 19.825], [9.589, 5.565, 19.273], [7.731, 2.448, 20.394], [0.611, 2.796, 20.257], [4.136, 8.308, 20.371], [1.907, 3.576, 18.45], [9.362, 9.363, 20.261], [0.7, 9.342, 24.104], [7.701, 9.342, 24.102], [9.452, 10.492, 24.533], [6.24, 0.127, 16.499], [4.461, 1.599, 18.664], [5.927, 6.893, 20.877], [9.385, 10.462, 18.417], [9.074, 3.679, 19.519], [7.702, 0.312, 22.714], [2.326, 5.515, 19.117], [5.798, 5.49, 19.171], [9.45, 8.051, 24.471], [0.699, 8.386, 20.356], [2.444, 9.455, 20.402], [7.702, 4.096, 24.101], [5.928, 1.488, 20.942], [9.45, 5.245, 24.53], [6.289, 3.846, 20.173], [0.702, 4.094, 24.108], [2.443, 1.873, 20.704], [5.95, 2.805, 24.473], [5.619, 7.591, 16.049], [0.702, 0.311, 22.713], [0.703, 5.56, 22.715], [2.45, 2.804, 24.478], [9.453, 6.678, 23.002], [4.192, 8.089, 22.519], [9.529, 1.639, 20.976], [4.2, 5.563, 22.714], [7.658, 1.186, 18.838], [2.474, 6.896, 20.842], [1.509, 10.48, 14.589], [2.072, 1.269, 16.609], [10.135, 5.208, 17.357], [5.771, 4.764, 17.382], [8.094, 1.206, 14.584], [0.689, 6.943, 18.936], [9.056, 3.02, 15.669], [2.573, 6.089, 17.128], [0.585, 7.352, 16.761], [3.833, 3.274, 16.563], [7.498, 8.748, 16.199], [1.564, 3.179, 14.871], [2.346, 0.414, 18.523], [0.199, 7.514, 12.881], [4.11, 9.379, 18.216], [7.87, 5.222, 15.953], [4.23, 6.912, 18.857], [0.367, 3.004, 16.81]]}, "structure_after_r2SCAN": {"cell_angstrom": [10.5, 10.5, 30.0], "elements": "O O O O Si O O Si Si Si O O Si O O O O Si Si O O O O O Si Si O Si O O O O O Si Si Si O Si Si Si Si O O O O O O Si O O O O O O O O O O Si Si Si O O Si O O Si O O O Si O O O Hf O O Hf O O O Hf O O Hf O Hf Hf O O O O Hf Hf Hf O O O Hf Hf O O O O O O O Hf Hf Hf Hf O O Hf Hf O O O O Hf O O Hf Hf O Hf O Hf O O O Hf O O O O O O Hf O O O O O Ba O O O Ba O O O Dy Ba Dy O Dy O O Ba O Dy", "tags": "010010111110011101101110100110101000000001110010011010100001000001101110212112121222212221121112211222222211111112221111121121121212121222221211111111111111111111", "positions_angstrom": [[6.782, 2.084, 7.705], [9.434, 8.318, 10.818], [2.41, 1.189, 8.502], [6.141, 0.869, 5.465], [1.194, 6.203, 12.29], [6.708, 7.78, 6.734], [5.29, 7.391, 12.47], [0.03, 2.051, 11.102], [10.162, 5.028, 9.971], [6.519, 8.349, 12.024], [2.643, 3.126, 12.384], [4.824, 8.987, 5.586], [7.979, 6.825, 7.152], [5.058, 2.059, 12.202], [4.568, 6.102, 10.238], [0.826, 5.82, 10.762], [10.348, 5.186, 8.387], [2.439, 0.407, 9.923], [8.404, 7.34, 10.052], [9.706, 1.882, 8.108], [1.398, 1.239, 10.801], [7.888, 8.187, 12.941], [8.747, 5.769, 10.386], [5.014, 4.557, 7.902], [5.248, 0.688, 11.314], [10.426, 5.354, 6.772], [1.465, 5.712, 6.32], [1.34, 3.336, 13.379], [2.095, 9.365, 9.56], [2.702, 5.34, 8.597], [10.254, 3.471, 10.359], [10.083, 3.88, 6.215], [0.128, 2.441, 12.674], [9.359, 0.531, 8.942], [7.016, 2.098, 6.092], [4.957, 0.007, 6.193], [5.346, 5.989, 5.644], [6.513, 0.741, 8.562], [1.21, 9.049, 8.225], [5.143, 7.518, 6.253], [9.977, 2.309, 6.561], [6.929, 7.835, 10.535], [9.888, 9.89, 13.025], [0.955, 4.931, 13.262], [9.336, 6.486, 6.276], [7.905, 10.429, 8.58], [3.796, 0.274, 10.78], [2.366, 6.455, 7.47], [0.948, 1.643, 6.226], [5.988, 9.928, 12.068], [6.137, 1.133, 10.059], [7.331, 5.355, 7.341], [9.533, 6.77, 15.58], [8.602, 1.874, 5.752], [4.048, 3.57, 10.18], [1.222, 7.476, 8.016], [6.362, 3.542, 5.692], [3.753, 7.246, 7.116], [2.174, 0.802, 6.906], [4.32, 6.242, 11.86], [5.979, 4.816, 6.622], [10.334, 9.829, 8.501], [5.356, 10.391, 7.791], [4.13, 4.898, 9.218], [1.809, 9.721, 6.878], [2.782, 6.613, 12.243], [4.111, 3.365, 11.81], [3.577, 0.885, 6.086], [9.394, 1.031, 10.5], [4.704, 4.75, 12.448], [9.53, 8.488, 12.445], [8.545, 7.534, 8.471], [8.056, 4.743, 22.431], [0.556, 0.687, 18.42], [2.804, 5.862, 22.728], [2.704, 7.586, 15.627], [1.048, 3.976, 20.068], [9.806, 0.61, 22.729], [9.743, 6.094, 20.607], [8.054, 7.269, 22.239], [8.03, 5.593, 18.68], [4.554, 3.278, 23.828], [4.546, 2.022, 22.244], [6.305, 7.235, 24.19], [2.804, 0.613, 22.729], [9.516, 9.678, 16.174], [6.306, 5.861, 22.722], [4.554, 8.528, 23.826], [2.807, 4.428, 24.257], [0.99, 8.541, 18.003], [7.965, 8.265, 18.078], [1.051, 7.268, 22.241], [7.979, 7.303, 19.994], [4.257, 6.932, 16.684], [4.737, 1.878, 20.124], [6.308, 4.427, 24.251], [1.052, 2.019, 22.246], [6.241, 8.53, 19.929], [6.232, -0.686, 18.21], [6.306, 0.611, 22.727], [9.805, 1.983, 24.199], [2.802, 7.235, 24.197], [6.304, 9.675, 24.254], [2.806, 9.677, 24.255], [4.554, -0.504, 22.435], [8.054, 2.019, 22.243], [4.302, 3.726, 19.528], [9.919, 4.747, 19.027], [8.088, 1.639, 20.109], [0.965, 1.99, 20.02], [4.475, 7.503, 20.112], [2.178, 2.775, 18.254], [9.718, 8.541, 19.976], [1.054, 8.524, 23.826], [8.055, 8.523, 23.824], [9.806, 9.674, 24.256], [6.525, -0.649, 16.272], [4.772, 0.8, 18.393], [6.284, 6.074, 20.601], [9.73, 9.643, 18.152], [9.44, 2.832, 19.154], [8.055, -0.506, 22.437], [2.652, 4.707, 18.904], [6.126, 4.678, 18.917], [9.804, 7.232, 24.194], [1.042, 7.573, 20.091], [2.768, 8.639, 20.102], [8.056, 3.277, 23.824], [6.286, 0.66, 20.639], [9.804, 4.426, 24.253], [6.637, 3.033, 19.904], [1.055, 3.276, 23.83], [2.799, 1.048, 20.421], [6.304, 1.986, 24.195], [5.978, 6.795, 15.792], [1.055, -0.508, 22.436], [1.057, 4.741, 22.437], [2.804, 1.986, 24.201], [9.807, 5.86, 22.724], [4.546, 7.271, 22.241], [9.867, 0.836, 20.701], [4.554, 4.745, 22.436], [8.004, 0.368, 18.564], [2.825, 6.081, 20.574], [1.392, 9.583, 14.729], [2.338, 0.601, 16.348], [10.456, 4.46, 17.105], [6.079, 3.978, 17.118], [8.081, 0.644, 14.551], [1.025, 6.126, 18.69], [9.257, 2.348, 15.532], [2.949, 5.236, 16.921], [0.946, 6.477, 16.516], [4.029, 2.606, 16.34], [7.824, 8.018, 15.934], [1.703, 2.916, 14.842], [2.679, -0.339, 18.27], [0.225, 7.397, 12.827], [4.436, 8.582, 17.944], [8.161, 4.554, 15.762], [4.587, 6.118, 18.609], [0.553, 2.269, 16.679]]}, "notes_on_the_results": {"known_limit": "Where our DFT code holds a lanthanide's 4f shell in the core, it uses pslibrary's PAW files with an added f projector. That projector was set by agreement with VASP, so a repeat in VASP isn't wholly independent. "}, "run_times": ["melt and quench of 2 cells with the learned potential PET-MAD, 64 runs (162 atoms): 2,044 to 5,319 s each on 4 vCPUs (AMD EPYC, Intel Xeon).", "r²SCAN relaxation in our DFT code, 128 runs (162 atoms): 120 to 1,355 s each on 16 vCPUs (AMD EPYC, Intel Xeon).", "HSE06 single point in our DFT code, 4 runs (162 atoms): 487 to 841 s each on 16 vCPUs (AMD EPYC)."]}